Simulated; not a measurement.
{"formula": "MgCdSeS", "space_group": "R3m", "property": "phonon spectrum", "method": {"name": "harmonic phonons by finite displacements in r²SCAN+rVV10", "program": "The DFT code for the forces and phonopy 4.13 for the interpolation, with our own scripts for the force constants and sums", "known_error": "In our tests of r²SCAN on insulators without moments, the highest optical frequency at Γ, without any longitudinal shift, was typically 1.3% from the measured one (91 crystals) and the entropy at 298 K 1.2% (62), with nine in ten within about 6 and 4%, but one soft polar mode was 30% too low."}, "notes": ["The force constants are from frozen waves at 8 distinct wavevectors, on a superlattice that is at least 16 Å across.", "The LO–TO splitting is from Born charges and ε∞ found by perturbation theory with r²SCAN.", "The optical frequencies at Γ are without the shift of the longitudinal modes.", "The sums over the modes are given whether or not the crystal survives to each temperature, and leave out anharmonicity and thermal expansion.", "An instability between the calculated wavevectors could be missed, as could a weak one to a uniform strain.", "The Debye temperature is that of a Debye spectrum with the same mean frequency, and can lie far from the usual one, which rests on the sound waves.", "The dispersion's lines are in the reciprocal axes of the conventional cell, and run from Γ up to the wave that doubles the primitive cell. A point with * is interpolated, which is least sure for the lowest branches, and can make a real mode imaginary. At ζ = 0 the longitudinal modes have their shift for that direction.", "Wavevectors q are in the reciprocal axes of the conventional cell.", "The remaining notes are on the crystal's structure and ground state.", "The gap in r²SCAN+rVV10 is typically 20 to 30% too narrow, by our tests."], "structure": {"cell": {"a": 4.15, "c": 20.441}, "sites": [["Mg", "3a", 0, 0, 0], ["Cd", "3a", 0, 0, 0.4907], ["Se", "3a", 0, 0, 0.8745], ["S", "3a", 0, 0, 0.3667]], "relaxed_in": "r²SCAN+rVV10", "starting_structure": "a calculated one from the Alexandria database"}, "values": {"has_imaginary_modes": false, "highest_frequency_cm-1": 356, "optical_frequencies_at_gamma_cm-1": [55, 55, 163, 180, 180, 263, 286, 313, 313], "highest_longitudinal_frequency_at_gamma_cm-1": 356, "frequencies_at_zone_boundary_cm-1": {"q = (0, 0, 3/2)": [29, 29, 56, 56, 90, 138, 180, 180, 268, 312, 312, 346], "q = (0, 1/2, 1)": [33, 44, 62, 105, 168, 191, 199, 245, 255, 285, 306, 312], "q = (1/2, 0, 1/2)": [38, 66, 87, 110, 158, 191, 195, 235, 257, 295, 305, 308]}, "dispersion_cm-1": {"(ζ, 0, 0)": {"ζ = 0": [0, 0, 0, 55, 55, 163, 180, 198, 263, 286, 313, 356], "ζ = 3/8*": [36, 55, 79, 103, 157, 189, 196, 215, 259, 282, 306, 329], "ζ = 3/4": [37, 49, 78, 90, 142, 163, 185, 198, 257, 296, 308, 345], "ζ = 9/8*": [26, 43, 67, 67, 100, 146, 182, 188, 261, 312, 314, 341], "ζ = 3/2": [33, 44, 62, 105, 168, 191, 199, 245, 255, 285, 306, 312]}, "(ζ, ζ, 0)": {"ζ = 0": [0, 0, 0, 55, 55, 163, 180, 198, 263, 286, 313, 356], "ζ = 1/6*": [33, 51, 72, 108, 145, 176, 189, 199, 260, 279, 310, 342], "ζ = 1/4": [47, 59, 80, 144, 158, 190, 199, 220, 256, 280, 306, 318], "ζ = 1/3*": [52, 58, 74, 161, 163, 188, 202, 239, 250, 282, 294, 313], "ζ = 1/2": [33, 44, 62, 105, 168, 191, 199, 245, 255, 285, 306, 312]}, "(0, 0, ζ)": {"ζ = 0": [0, 0, 0, 55, 55, 168, 180, 180, 265, 313, 313, 347], "ζ = 3/8*": [11, 11, 31, 55, 55, 165, 180, 180, 266, 313, 313, 347], "ζ = 3/4*": [21, 21, 55, 55, 60, 155, 180, 180, 267, 313, 313, 347], "ζ = 9/8*": [27, 27, 56, 56, 81, 144, 180, 180, 268, 313, 313, 346], "ζ = 3/2": [29, 29, 56, 56, 90, 138, 180, 180, 268, 312, 312, 346]}}, "density_of_states": {"bin_width_cm-1": 20, "percent_of_modes": [0, 5, 11, 9, 3, 3, 3, 7, 4, 15, 4, 3, 7, 2, 8, 12, 3, 2]}, "mean_frequency_cm-1": 182, "mean_frequency_by_element_cm-1": {"Mg": 243, "Cd": 104, "Se": 152, "S": 230}, "debye_temperature_of_the_mean_frequency_K": 350, "widest_gap_cm-1": 11, "branch_groups": [{"branches": 9, "range_cm-1": [0, 268], "kinetic_energy_percent": {"Cd": 33, "Se": 33, "S": 20, "Mg": 14}}, {"branches": 3, "range_cm-1": [279, 356], "kinetic_energy_percent": {"Mg": 58, "S": 39}}], "zero_point_energy_meV_per_atom": 33.9, "vibrational_free_energy_meV_per_atom": {"50 K": 33, "100 K": 28, "200 K": 8, "298 K": -23, "600 K": -159, "1000 K": -398}, "vibrational_entropy_J_per_K_mol_atoms": {"50 K": 5.3, "100 K": 12.8, "200 K": 25.4, "298 K": 34.2, "600 K": 50.9, "1000 K": 63.5}, "isochoric_heat_capacity_J_per_K_mol_atoms": {"50 K": 7.5, "100 K": 14.6, "200 K": 21.1, "298 K": 23.0, "600 K": 24.4, "1000 K": 24.8}, "isochoric_specific_heat_at_298_K_J_per_g_K": 0.372, "mean_on_site_force_constant_N_per_m": {"Mg": 96, "Cd": 103, "Se": 130, "S": 114}, "rms_displacement_along_one_axis_at_298_K_Å": {"Mg": 0.124, "Cd": 0.143, "Se": 0.127, "S": 0.117}, "rms_displacement_along_one_axis_at_0_K_Å": {"Mg": 0.061, "Cd": 0.047, "Se": 0.046, "S": 0.055}, "rms_displacement_by_axis_at_298_K_Å": {"Mg": {"c": 0.129, "perpendicular to c": 0.121}, "Cd": {"c": 0.139, "perpendicular to c": 0.145}, "Se": {"c": 0.121, "perpendicular to c": 0.13}, "S": {"c": 0.123, "perpendicular to c": 0.113}}}, "ground_state": {"method": "r²SCAN+rVV10", "program": "dft", "energy_above_hull_meV_per_atom": 68, "magnetic_order": "none"}, "notes_on_the_results": {"notes": ["The zone's boundary is listed only where a wave doubles the cell. The softest mode there has 62% of its kinetic energy on Cd and 37% on Se, and moves the atoms mostly perpendicular to c."]}, "run_times": {"this_property": ["r²SCAN+rVV10 single point, 29 runs: from 17 s (4 atoms, 256 k-points) to 46 s (8 atoms, 128 k-points) on 4 vCPUs (AMD EPYC), summing to 14 min.", "r²SCAN+rVV10 single point, 29 runs (16 atoms, 64 k-points): 10 to 23 s each on 16 vCPUs (AMD EPYC), summing to 8.7 min.", "r²SCAN DFPT permittivity and Born charges with their ground state (4 atoms, 196 k-points, further k-points of its own for the field's response): 42 s on 4 vCPUs (AMD EPYC).", "phonopy, phonon spectrum and thermal properties from given force constants (4 atoms): 2 s on 4 vCPUs (Intel Xeon).", "phonopy, phonon density of states from given force constants (4 atoms): 1 s on 4 vCPUs (Intel Xeon).", "phonopy, phonon dispersion from given force constants (4 atoms): 1 s on 4 vCPUs (Intel Xeon).", "Together these used 3.3 vCPU-hours."]}}